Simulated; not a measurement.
{"formula": "Ti2PtZn2", "space_group": "I4/mmm", "property": "a calculation that gave no result", "of": {"calculation": "magnetocrystalline anisotropy", "settings": {"functional": "r2SCAN", "self-consistent": false}}, "method": {"name": "magnetocrystalline anisotropy, for the crystal as relaxed in r²SCAN", "program": "dft"}, "notes": ["The remaining notes are on the crystal's structure and ground state.", "r²SCAN can give a metal moments that are too large, or that the real one lacks, and can choose the wrong order."], "structure": {"cell": {"a": 2.823, "c": 18.954}, "sites": [["Ti", "4e", 0, 0, 0.3988], ["Pt", "2a", 0, 0, 0], ["Zn", "4e", 0, 0, 0.2042]], "relaxed_in": "r²SCAN", "starting_structure": "a calculated one from the Alexandria database"}, "ground_state": {"method": "r²SCAN", "program": "dft", "energy_above_hull_meV_per_atom": 73, "magnetic_order": "antiferromagnetic"}, "notes_on_the_results": {"notes": ["The anisotropy is not settled, since the spins' response to spin–orbit coupling could not be solved."]}, "run_times": {"this_calculation": ["r²SCAN single point with force-theorem magnetic anisotropy, stopped by an error (5 atoms, 675 k-points, spin-polarised): 24 s on 16 vCPUs (AMD EPYC)."]}}